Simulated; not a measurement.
{"material": "amorphous SiO₂/largely crystalline HfO₂ with an oxide layer of 50% Mg and 50% Sc", "family": "dipole layers between amorphous silica and largely crystalline hafnia", "design": {"dopant": "Sc", "codopant": "Mg", "share": 50}, "added_cations_1e14_per_cm2": {"Mg": 3.63, "Sc": 3.63}, "method": "Learned potentials made this structure. NEP89 quenched the two films, and PET-MAD relaxed them, and then, with every mass set to 25 u, melted the middle of the stack at 5000 K, held it at 3200 K for 4.5 ps, cooled it to 1400 K in 9 ps and then to 100 K, and relaxed it. r²SCAN at 500 eV (PAW, Γ point, dipole correction) then relaxed it for up to 12 steps, towards 0.12 eV/Å. Atoms tagged 0 stayed where the potentials put them, and those tagged 2 moved as one body. The undoped stacks' and crystalline oxides' values were calculated beforehand in the DFT code, with the same PAW files. A threshold shift is the vacuum step of a blank, which is the same stack with a layer of HfO₂, less this stack's.", "check_against_measurements": "This method missed its check: for six elements, differences between mean shifts were 0.32 V off, where 0.25 was allowed and predicting no change gives 0.44. That supports a large change's direction, and not its size. The other quantities are unchecked. Measured with Sc alone, in other stacks: −0.05 V for a whole film of its oxide, with fixed charge taken out (Adachi et al., ECS Transactions 11(4), 157, 2007).", "limits": "There is no silicon channel, gate metal or fixed charge, and the layer was put at the interface by hand. The potentials have no explicit long-range electrostatics. PET-MAD's energies favour large dipoles more than r²SCAN's do, so it probably exaggerates differences between layers. The slab's free faces can set its gap. The melt's height is fixed by an assumed volume for each oxide, which the added thickness mostly repeats.", "note": "This is one small glass. Its step scatters from glass to glass by 0.6 to 1.2 V, depending on the layer, so only the mean of many is a prediction. A state's shares are as the DFT code divides it among the atoms, and another division would give other shares.", "zero_of_the_shifts": "The blank only adds HfO₂ to HfO₂, which should shift nothing, yet its vacuum step lies 0.26 ± 0.05 V from that of the stack with no layer, for an unknown cause. So the zero of these shifts is unsure by about that much, and those from the blank were mostly more negative than the measured ones.", "threshold_shift_of_all_cells_V": {"mean": -0.277, "standard_error": 0.072, "cells": 128, "mean_from_the_stack_with_no_layer": -0.012}, "r2SCAN": {"vacuum_step_hafnia_less_silica_eV": -1.246, "slab_gap_eV": 4.089, "highest_filled_state_shares": {"Si": 0.03, "O": 0.94, "Hf": 0.0, "Mg": 0.01, "Sc": 0.01}, "lowest_empty_state_shares": {"Si": 0.0, "O": 0.39, "Hf": 0.61, "Mg": 0.0, "Sc": 0.0}, "threshold_shift_V": 0.284, "largest_force_left_eV_per_angstrom": 0.12, "dopants": {"Mg": {"effective_coordination_number": 4.31, "oxygen_bond_angstrom": 2.02, "share_of_its_oxygens_on_Si": 0.44, "share_of_its_oxygens_on_Hf": 0.67}, "Sc": {"effective_coordination_number": 5.25, "oxygen_bond_angstrom": 2.09, "share_of_its_oxygens_on_Si": 0.24, "share_of_its_oxygens_on_Hf": 0.86}}, "Si_O_Si_bridges": 43, "oxygens_on_one_Si": 10, "O_O_bonds": 0}, "structure_from_the_learned_potentials": {"cell_angstrom": [10.5, 10.5, 28.0], "elements": "Si O Si O O Si Si O Si O O O O Si O Si O O O O Si O Si O O Si Si Si O O O O Si O O Si O O O Si O O O Si O Si O O O O O O O Si Si O O O O O O O Si Si Si O Si O O Si O O Hf Hf Hf Hf Hf O O O Hf Hf O Hf Hf O O O O O O Hf O O O O O O Hf Hf O Hf O O O O O O Hf O O O Hf O Hf O Hf Hf O O O O O Hf O Hf O O O O O Hf Hf O Hf Hf O O O O O O O O O O O O O Mg O O Sc Sc Mg Mg Mg O Sc Sc O O", "tags": "111100101001000000000101111000010101001010100010101100110001111111110011222122222111221121121212111112121112121222121121221212121221122121112122111111111111111111", "positions_angstrom": [[7.0, 4.746, 8.936], [3.891, 4.951, 11.706], [7.504, 9.455, 14.384], [4.307, 6.934, 16.817], [0.617, 8.298, 5.584], [5.634, 7.336, 8.265], [5.156, 4.025, 11.239], [6.863, 6.361, 8.714], [0.821, 7.911, 12.888], [8.092, 10.269, 7.661], [0.619, 5.64, 5.72], [5.04, 8.123, 9.511], [3.835, 1.949, 5.094], [0.667, 4.243, 6.55], [4.625, 6.351, 7.439], [8.202, 0.136, 6.066], [4.425, 3.103, 7.336], [7.179, 9.641, 5.254], [0.771, 4.534, 8.148], [8.822, 2.155, 8.295], [4.677, 1.736, 8.174], [5.596, 4.195, 9.654], [8.435, 2.931, 6.928], [0.659, 0.344, 10.444], [4.965, 2.458, 11.66], [3.041, 6.308, 11.384], [4.173, 1.147, 11.072], [1.352, 7.004, 6.18], [7.817, 1.752, 5.943], [5.42, 7.312, 5.093], [9.778, 3.491, 6.228], [1.287, 8.446, 10.017], [3.579, 0.453, 5.737], [9.225, 1.695, 15.054], [2.006, 3.444, 6.117], [5.15, 8.549, 11.07], [9.753, 10.49, 5.586], [1.272, 7.04, 7.814], [1.748, 6.701, 12.324], [5.799, 8.831, 5.659], [4.887, 10.178, 11.172], [2.869, 7.014, 5.632], [8.319, 10.039, 13.128], [7.788, 0.97, 8.709], [6.238, 1.427, 8.498], [0.658, 9.84, 6.082], [8.128, 4.502, 10.065], [2.009, 0.063, 5.527], [10.366, 6.195, 9.875], [0.725, 9.852, 7.691], [7.954, 0.494, 10.211], [8.515, 2.958, 12.205], [3.978, 0.544, 7.315], [3.627, 3.347, 5.94], [10.351, 7.694, 10.384], [1.337, 9.496, 12.854], [5.976, 8.555, 7.252], [4.214, 4.76, 5.341], [7.401, 4.099, 7.451], [9.977, 7.926, 11.937], [9.492, 8.855, 9.598], [3.845, 1.626, 9.561], [8.083, 4.361, 11.706], [1.173, 5.88, 8.94], [1.275, 0.476, 11.996], [6.415, 4.644, 12.077], [0.461, 9.693, 9.291], [8.627, 5.638, 12.534], [4.566, 9.791, 5.176], [4.319, 6.324, 5.836], [0.404, 1.45, 12.936], [2.476, 5.924, 9.891], [6.861, 4.432, 21.376], [9.448, 2.679, 22.474], [4.198, 9.681, 22.467], [5.137, 5.37, 15.783], [9.45, 9.679, 22.472], [8.301, 0.932, 22.9], [5.452, 6.18, 20.891], [2.73, 6.181, 21.087], [1.614, 4.432, 21.378], [5.393, 6.363, 18.82], [4.523, 4.678, 18.064], [0.067, 2.771, 18.815], [9.447, 6.178, 22.474], [5.492, 4.435, 22.85], [1.194, 7.953, 19.14], [1.537, 4.316, 19.219], [0.241, 7.934, 22.84], [1.147, 2.781, 17.04], [3.654, 9.994, 17.831], [1.614, 7.932, 21.37], [6.008, 8.97, 16.957], [8.3, 4.432, 22.902], [4.063, 7.855, 19.143], [0.241, 4.427, 22.848], [0.476, 7.655, 14.439], [1.343, 0.97, 19.203], [7.875, 8.016, 16.986], [0.102, 9.738, 18.774], [9.418, 4.358, 18.484], [6.863, 7.927, 21.372], [5.064, 6.7, 14.282], [2.727, 2.684, 21.09], [6.282, 0.897, 19.1], [3.743, 2.331, 17.945], [6.728, 6.201, 17.221], [0.203, 2.674, 20.892], [5.602, 2.814, 18.688], [7.982, 6.178, 21.08], [9.637, 4.16, 15.714], [5.448, 2.69, 20.891], [6.864, 0.932, 21.372], [2.727, 9.683, 21.079], [5.312, 9.542, 18.797], [5.49, 0.933, 22.839], [0.554, 2.551, 14.881], [4.851, 8.434, 15.309], [8.301, 7.925, 22.9], [1.526, 5.917, 17.021], [7.977, 2.684, 21.086], [3.051, 7.936, 22.897], [3.657, 4.133, 15.642], [4.198, 2.683, 22.477], [6.687, 7.944, 19.231], [1.612, 0.932, 21.373], [9.464, 1.165, 18.172], [3.051, 0.93, 22.898], [1.113, 9.626, 17.076], [0.2, 9.683, 20.886], [5.492, 7.932, 22.843], [0.332, 5.789, 15.42], [8.131, 4.659, 16.896], [3.05, 4.435, 22.907], [4.199, 6.182, 22.476], [2.705, 4.123, 17.377], [5.45, 9.678, 20.884], [5.929, 9.842, 14.338], [9.275, 6.518, 16.714], [6.624, 4.482, 19.315], [0.207, 6.177, 20.893], [1.813, 1.049, 15.31], [0.241, 0.927, 22.846], [7.974, 9.679, 21.09], [6.571, 8.153, 11.725], [2.985, 8.735, 15.452], [3.943, 7.629, 11.671], [7.002, 2.864, 17.141], [6.96, 4.922, 15.046], [8.036, 9.419, 11.252], [8.198, 9.854, 15.846], [8.95, 8.863, 18.332], [7.008, 6.289, 13.436], [2.375, 0.921, 17.284], [8.903, 1.393, 13.058], [0.313, 6.017, 18.814], [1.353, 9.648, 15.058], [7.551, 7.827, 14.719], [8.22, 1.218, 16.65], [2.675, 8.136, 17.593], [2.782, 1.002, 11.883], [1.233, 4.366, 14.412]]}, "structure_after_r2SCAN": {"cell_angstrom": [10.5, 10.5, 28.0], "elements": "Si O Si O O Si Si O Si O O O O Si O Si O O O O Si O Si O O Si Si Si O O O O Si O O Si O O O Si O O O Si O Si O O O O O O O Si Si O O O O O O O Si Si Si O Si O O Si O O Hf Hf Hf Hf Hf O O O Hf Hf O Hf Hf O O O O O O Hf O O O O O O Hf Hf O Hf O O O O O O Hf O O O Hf O Hf O Hf Hf O O O O O Hf O Hf O O O O O Hf Hf O Hf Hf O O O O O O O O O O O O O Mg O O Sc Sc Mg Mg Mg O Sc Sc O O", "tags": "111100101001000000000101111000010101001010100010101100110001111111110011222122222111221121121212111112121112121222121121221212121221122121112122111111111111111111", "positions_angstrom": [[6.998, 4.747, 8.919], [3.916, 4.999, 11.683], [7.572, 9.498, 14.253], [4.334, 7.048, 16.606], [0.617, 8.298, 5.584], [5.634, 7.336, 8.265], [5.178, 4.067, 11.217], [6.863, 6.361, 8.714], [0.822, 7.994, 12.813], [8.092, 10.269, 7.661], [0.619, 5.64, 5.72], [5.037, 8.136, 9.496], [3.835, 1.949, 5.094], [0.667, 4.243, 6.55], [4.625, 6.351, 7.439], [8.202, 0.136, 6.066], [4.425, 3.103, 7.336], [7.179, 9.641, 5.254], [0.771, 4.534, 8.148], [8.822, 2.155, 8.295], [4.677, 1.736, 8.174], [5.595, 4.202, 9.628], [8.435, 2.931, 6.928], [0.702, 0.4, 10.354], [4.999, 2.5, 11.651], [3.049, 6.346, 11.369], [4.213, 1.185, 11.067], [1.352, 7.004, 6.18], [7.817, 1.752, 5.943], [5.42, 7.312, 5.093], [9.778, 3.491, 6.228], [1.283, 8.46, 9.996], [3.579, 0.453, 5.737], [9.248, 1.768, 14.92], [2.006, 3.444, 6.117], [5.158, 8.582, 11.045], [9.753, 10.49, 5.586], [1.272, 7.04, 7.814], [1.75, 6.768, 12.288], [5.799, 8.831, 5.659], [4.926, 10.211, 11.148], [2.869, 7.014, 5.632], [8.412, 10.058, 13.009], [7.788, 0.97, 8.709], [6.238, 1.427, 8.498], [0.658, 9.84, 6.082], [8.152, 4.504, 10.009], [2.009, 0.063, 5.527], [10.361, 6.207, 9.852], [0.725, 9.852, 7.691], [7.978, 0.531, 10.216], [8.534, 3.028, 12.181], [3.978, 0.544, 7.315], [3.627, 3.347, 5.94], [10.345, 7.708, 10.343], [1.321, 9.576, 12.737], [5.976, 8.555, 7.252], [4.214, 4.76, 5.341], [7.401, 4.099, 7.451], [9.968, 7.963, 11.888], [9.49, 8.878, 9.564], [3.856, 1.649, 9.56], [8.115, 4.415, 11.648], [1.174, 5.879, 8.934], [1.298, 0.553, 11.9], [6.451, 4.71, 12.007], [0.467, 9.705, 9.274], [8.684, 5.709, 12.417], [4.566, 9.791, 5.176], [4.319, 6.324, 5.836], [0.409, 1.549, 12.784], [2.473, 5.935, 9.887], [6.925, 4.56, 21.14], [9.512, 2.807, 22.238], [4.262, 9.81, 22.231], [5.177, 5.461, 15.578], [9.514, 9.807, 22.236], [8.365, 1.061, 22.664], [5.516, 6.308, 20.655], [2.794, 6.309, 20.85], [1.678, 4.56, 21.142], [5.422, 6.491, 18.589], [4.575, 4.797, 17.821], [0.142, 2.888, 18.596], [9.511, 6.306, 22.237], [5.556, 4.563, 22.614], [1.251, 8.08, 18.919], [1.603, 4.447, 18.994], [0.306, 8.062, 22.604], [1.198, 2.904, 16.814], [3.715, 10.107, 17.566], [1.678, 8.061, 21.134], [6.04, 9.072, 16.752], [8.364, 4.56, 22.666], [4.109, 7.994, 18.927], [0.305, 4.556, 22.612], [0.465, 7.789, 14.361], [1.43, 1.101, 18.977], [7.909, 8.118, 16.862], [0.159, 9.885, 18.556], [9.456, 4.434, 18.314], [6.927, 8.055, 21.136], [5.127, 6.809, 14.099], [2.791, 2.812, 20.854], [6.339, 1.018, 18.852], [3.797, 2.455, 17.72], [6.75, 6.311, 17.003], [0.267, 2.802, 20.656], [5.645, 2.938, 18.461], [8.046, 6.306, 20.844], [9.654, 4.261, 15.564], [5.513, 2.818, 20.655], [6.929, 1.06, 21.136], [2.791, 9.811, 20.843], [5.349, 9.674, 18.56], [5.554, 1.062, 22.603], [0.552, 2.674, 14.701], [4.858, 8.529, 15.125], [8.365, 8.053, 22.664], [1.58, 6.032, 16.807], [8.041, 2.812, 20.849], [3.115, 8.064, 22.661], [3.674, 4.256, 15.409], [4.262, 2.812, 22.24], [6.751, 8.054, 18.978], [1.676, 1.06, 21.136], [9.529, 1.284, 17.997], [3.115, 1.058, 22.662], [1.167, 9.759, 16.87], [0.264, 9.811, 20.65], [5.556, 8.06, 22.607], [0.336, 5.892, 15.255], [8.148, 4.767, 16.746], [3.114, 4.563, 22.671], [4.264, 6.311, 22.24], [2.751, 4.242, 17.148], [5.514, 9.806, 20.648], [6.001, 9.878, 14.143], [9.33, 6.613, 16.652], [6.68, 4.612, 19.071], [0.271, 6.305, 20.657], [1.836, 1.177, 15.099], [0.305, 1.055, 22.61], [8.038, 9.807, 20.854], [6.586, 8.155, 11.674], [2.996, 8.844, 15.215], [3.935, 7.684, 11.639], [7.045, 2.965, 16.94], [7.003, 5.012, 14.875], [8.058, 9.416, 11.174], [8.228, 9.941, 15.707], [8.995, 9.04, 18.149], [7.064, 6.408, 13.291], [2.441, 1.047, 17.05], [8.92, 1.42, 12.929], [0.332, 6.142, 18.575], [1.36, 9.778, 14.889], [7.668, 7.884, 14.592], [8.24, 1.297, 16.514], [2.702, 8.243, 17.38], [2.818, 1.039, 11.86], [1.219, 4.496, 14.212]]}, "run_times": ["melt and quench of 2 cells with the learned potential PET-MAD, 64 runs (162 atoms): 2,001 to 4,975 s each on 4 vCPUs (AMD EPYC, Intel Xeon).", "r²SCAN relaxation, 128 runs (162 atoms): 108 to 693 s each on 16 vCPUs (AMD EPYC, Intel Xeon).", "HSE06 single point, 4 runs (162 atoms): 415 to 692 s each on 16 vCPUs (AMD EPYC)."]}